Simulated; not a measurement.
{"formula": "Ni3Ge2", "space_group": "Pmma", "property": "vacancy", "of": {"defect": "Ni vacancy", "site": ["Ni", "2e", 0.25, 0, 0.3291], "charge": 0}, "method": {"name": "r²SCAN supercell, relaxed in a fixed cell", "program": "dft", "known_error": "In 25 pure metals the vacancy's energy was 0.3 eV from the measured one on average and up to 1.1 eV off; no alloy or metallic compound was checked, and of magnetic compounds only two oxides, whose O vacancies were 0.3 and 0.9 eV too high."}, "notes": ["It is in a supercell of 80 atoms that repeats every 10.1 Å.", "In the compound the chemical potential of Ni is at most its element's, and wherever it is lower, the vacancy costs less by as much.", "An element's sites are numbered in the order in which the structure lists them."], "caution": "The crystal's structure or ground state is in some doubt; see the notes after the results.", "values": {"formation_energy_with_its_atom_put_in_its_element_eV": 0.4, "the_same_with_no_atom_moved_eV": 0.84, "element_as": "ferromagnetic fcc Ni (space group Fm-3m)", "change_of_net_moment_muB": 0.0}, "structure": {"cell": {"a": 4.941, "b": 3.787, "c": 6.688}, "sites": [["Ni", "2a", 0, 0, 0], ["Ni", "2d", 0, 0.5, 0.5], ["Ni", "2e", 0.25, 0, 0.3291], ["Ge", "2e", 0.25, 0, 0.6796], ["Ge", "2f", 0.25, 0.5, 0.129]], "relaxed_in": "r²SCAN", "starting_structure": "a calculated one from the Open Quantum Materials Database"}, "ground_state": {"method": "r²SCAN", "program": "dft", "energy_above_hull_meV_per_atom": 10, "magnetic_order": "none"}, "notes_on_the_results": {"notes": ["Of the sites that DFT relaxed, the cheapest is Ni3.", "Relaxing moves the nearest atoms: 5 Ge by 0.02 to 0.22 Å inwards; 6 Ni by 0.06 Å inwards on average.", "A learned potential (PET-OMat) gave DFT its first guesses, and found no other low minimum by pushing the atoms around this vacancy. Also relaxed: Ni1, 0.32 eV higher (its largest move is Ge's 0.09 Å); Ni2, 0.66 eV higher (its largest move is Ge's 0.10 Å). That comparison is only on the relaxation's coarser k-points.", "The remaining notes are on the crystal's structure and ground state.", "The crystal lies 10 meV per atom above another structure of this formula, one built by analogy with a form of Ni₃Sn₂, in space group Pnma."]}, "run_times": {"this_property": ["The learned potential PET-OMat, relaxations of a supercell with a vacancy (79 atoms, 3 defect positions): 33 s on 16 vCPUs (Intel Xeon).", "r²SCAN relaxation in a fixed cell, 4 runs (16 k-points): from 54 s (79 atoms, 4 steps) to 2.0 min (79 atoms, 5 steps) on 16 vCPUs (Intel Xeon), summing to 5.8 min.", "r²SCAN single point, 11 runs: from 21 s (10 atoms, 1,152 k-points) to 5.2 min (79 atoms, 144 k-points) on 16 vCPUs (Intel Xeon), summing to 23 min.", "r²SCAN single point (10 atoms, 128 k-points): 15 s on 4 vCPUs (Intel Xeon).", "Together these used 7.8 vCPU-hours.", "Its runs, timed or not, include those on the perfect crystal, but not any shared ones behind its element's energy."]}}